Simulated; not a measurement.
{"formula": "Rb3EuSi2O7", "space_group": "P6_3/mmc", "property": "orbital make-up of the electronic states", "method": {"name": "r²SCAN, with Löwdin's projections of the states", "program": "our DFT code", "known_error": "In our tests on 61 crystals, our DFT code and VASP agreed within 0.05 eV on a centre and 1 point on a share nine times in ten, but another choice of orbitals often changes a share by 10 to 60% of itself, and typically moves a centre by 0.1 eV, or by 0.3 for an early metal's d and 0.7 for a metal's p."}, "notes": ["Our DFT code projects the states on free atoms' orbitals, made orthogonal by Löwdin's method, and our own script averages over energy, so counts and shares are approximate.", "A shell's centre is the mean energy of the middle 80% of its filled states, over all its element's atoms, and its marks are the means around their 10% and 90% points. Its count includes its share of the bonds, so a formally empty shell has one too.", "What a shell has below the lowest energy that is counted, as in the 2s bands of N, O and F, is left out, so its count can be short.", "Energies are from the valence-band top, and states are counted down to −12 eV, or −17 for Rb 4p. A shell may have gaps between its marks, so its centre is a mean and needn't be a level. Weight in a distant band can pull a mark far out, and the centre too.", "The shares of the highest filled and the lowest empty state are means over any states that are degenerate with them. Those within 0.3 eV can differ, since a flatter band nearby can outweigh that state.", "The rest of the states lies in shells that aren't named, such as most elements' outer s, or in no orbital, as between the atoms. Most metals' empty p shells aren't projected on, so their neighbours' counts and shares take in part of that weight.", "The d shell of Eu is wide enough to take in part of the neighbours' states, so its weight in the filled states can be too high.", "These states are calculated without spin–orbit coupling, which would split Eu 4f and Rb 4p.", "The remaining notes are on the crystal's structure and ground state.", "r²SCAN puts Eu's filled 4f levels too high, which narrows the gap of a compound of divalent Eu or closes it, and its volume can be 5% too small. It also binds trivalent Eu too weakly, by about 0.6 eV for each Eu atom beyond its usual error, in our test against measurement.", "Beside the open 4f shell of trivalent Ce, Eu or Yb, the gap in r²SCAN usually opens at the 4f levels, and was 4 to 8 times too narrow in our tests on five oxides.", "r²SCAN can choose the wrong magnetic order, or give one to a crystal that really has none."], "caution": "The crystal's structure or ground state is in some doubt; see the notes after the results.", "structure": {"cell": {"a": 5.932, "c": 14.217}, "sites": [["Rb", "2b", 0, 0, 0.25], ["Rb", "4f", "1/3", "2/3", 0.5958], ["Eu", "2a", 0, 0, 0], ["Si", "4f", "1/3", "2/3", 0.1328], ["O", "2c", "1/3", "2/3", 0.25], ["O", "12k", 0.1831, 0.3662, 0.0967]], "relaxed_in": "r²SCAN", "starting_structure": "a guess, made by putting other elements into another crystal's structure, and relaxing or resizing it with learned potentials"}, "values": {"filled_shells": {"Rb 4p": {"electrons_per_atom": 5.9, "centre_eV": -9.37, "lower_mark_eV": -9.6, "upper_mark_eV": -9.2}, "Eu 5d": {"electrons_per_atom": 1.3, "centre_eV": -2.88, "lower_mark_eV": -7.1, "upper_mark_eV": -1.1}, "Eu 4f": {"electrons_per_atom": 6.2, "centre_eV": -0.86, "lower_mark_eV": -1.8, "upper_mark_eV": -0.2}, "Si 3p": {"electrons_per_atom": 0.9, "centre_eV": -3.9, "lower_mark_eV": -7.1, "upper_mark_eV": -1.9}, "O 2p": {"electrons_per_atom": 5.1, "centre_eV": -2.19, "lower_mark_eV": -5.0, "upper_mark_eV": -0.6}}, "shares_within_0.3_eV_of_the_valence_band_top_percent": {"Eu 4f": 56, "O 2p": 42, "the rest": 2}, "shares_within_0.3_eV_of_the_conduction_band_bottom_percent": {"Eu 4f": 86, "O 2p": 11, "the rest": 2}, "shares_of_the_highest_filled_state_percent": {"Eu 4f": 51, "O 2p": 46, "the rest": 2}, "shares_of_the_lowest_empty_state_percent": {"Eu 4f": 93, "O 2p": 4, "Si 3p": 1, "the rest": 2}, "other_spins_edge_below_the_valence_band_top_eV": 0.2, "other_spins_edge_above_the_conduction_band_bottom_eV": 3.53, "top_and_bottom_have_opposite_spins": false}, "ground_state": {"method": "r²SCAN", "program": "our DFT code", "energy_above_hull_meV_per_atom": 0, "magnetic_order": "ferromagnetic", "kind_of_order_is_decided_in_this_method": false}, "notes_on_the_results": {"notes": ["The highest energy at which Rb 4p holds most of the states is −9.08 eV, and the next band begins 1.20 eV above that.", "The remaining notes are on the crystal's structure and ground state.", "Its Eu has a moment of about 6 μB, which marks it as trivalent, or nearly so. The real trivalent ion has no moment in its ground state, since its orbital moment, which is left out here, cancels its spin. r²SCAN also puts its one empty majority-spin 4f level at or just above the Fermi level, which closes any real gap or makes it far too narrow.", "The magnetic order is undecided, since the lowest states are too close to rank with confidence.", "The gap depends on the order: in r²SCAN and on the same k-points, another state, with opposed spins and no net moment, has a gap that is 0.07 eV wider."]}, "run_times": {"this_property": ["Our DFT code, r²SCAN single point with density of states (26 atoms, 108 k-points, 484-point k-mesh for the density of states, spin-polarised): 52 s on 16 vCPUs (AMD EPYC)."]}}